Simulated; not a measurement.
{"formula": "YMgCo", "space_group": "Cmcm", "property": "relaxed structure and formation energy", "method": {"name": "r²SCAN", "program": "dft", "known_error": "On magnetic metals in our tests, it missed measured formation enthalpies by 0.08 eV per atom and volumes by 2% on average. Its competing phases and elements may have used one too. Put on one zero, their energies agreed within 0.13 meV per atom in nine of ten, but about one magnetic run in fifty ended in another state."}, "notes": ["A learned potential took the relaxation's first steps, and DFT finished it. No distortion of lower symmetry was looked for, except any that an order of spins or orbitals brings, so the crystal may be unstable against one.", "The hull is built from a list of measured and predicted phases of these elements, in the same method. Most of those were relaxed by a learned potential and then loosely by DFT, which in a few left the potential's cell as it was.", "In our tests the cohesive energies of 22 transition metals missed by 0.4 eV per atom on average, and a compound carries its elements' errors in proportion.", "The states at the Fermi level are averaged over about 0.1 eV.", "Our list of phases has no other structure of this formula, so none was compared.", "r²SCAN puts the magnetic metals Cr, Fe and Co too low in energy beside many of their compounds, so one that has been made can seem unstable, most of all where that element is among its competing phases. In our tests, the formation energies of CoSb, Co₂P, Zr₂Co, HfCo₂, FeGe, FeSi and Cr₃Si lay about 0.1 to 0.2 eV per atom above measured ones, but those of Pt's alloys with Cr or Fe (CrPt₃, FePt, FePt₃ and Fe₃Pt) lay about as far below.", "r²SCAN can give a metal moments that are too large, or that the real one lacks, and can choose the wrong order."], "values": {"formation_energy_eV_per_atom": -0.109, "energy_above_hull_meV_per_atom": 14, "cohesive_energy_eV_per_atom": 3.63, "band_gap_eV": 0.0, "states_at_fermi_level_per_eV_per_atom": 0.43, "unenhanced_sommerfeld_coefficient_mJ_per_K2_per_mol_of_atoms": 1.02, "density_g_per_cm3": 4.33, "volume_Å3_per_atom": 21.98, "magnetic_order": "antiferromagnetic", "kind_of_order_is_decided_in_this_method": true, "net_moment_μB_per_formula_unit": 0.0, "dimensions_of_bonding": 3, "is_polar": false, "nearest_neighbours_Å": {"Co–Co": 2.23, "Y–Co": 2.91, "Mg–Co": 2.99}, "neighbours": {"Y": "6 Co at 2.91 Å, 5 Mg (4 at 3.40 and 1 at 3.65 Å) and 2 Y at 3.65 Å", "Mg": "1 Co at 2.99 Å, 4 Mg at 3.20 Å and 5 Y (4 at 3.40 and 1 at 3.65 Å)", "Co": "2 Co at 2.23 Å (118° apart), 6 Y at 2.91 Å and 1 Mg at 2.99 Å"}, "lowest_mixture_of_other_formulas": [{"formula": "Y3Co8", "space_group": "Im-3m", "share_of_atoms": 0.458, "formation_energy_eV_per_atom": -0.14, "structure_is_by_analogy": true}, {"formula": "YMg2", "space_group": "P6_3/mmc", "share_of_atoms": 0.375, "formation_energy_eV_per_atom": -0.108, "structure_is_from": "the Materials Project"}, {"formula": "YMg", "space_group": "Pm-3m", "share_of_atoms": 0.167, "formation_energy_eV_per_atom": -0.112, "structure_is_from": "the Materials Project"}], "energy_above_that_mixture_meV_per_atom": 14}, "structure": {"cell": {"a": 3.947, "b": 17.55, "c": 3.808}, "sites": [["Y", "4c", 0, 0.0888, 0.25], ["Mg", "4c", 0, 0.2969, 0.25], ["Co", "4c", 0, 0.4671, 0.25]], "relaxed_in": "r²SCAN", "before_relaxation": {"source": "a calculated one from the Alexandria database", "space_group": "Cmcm", "cell": {"a": 3.929, "b": 17.125, "c": 3.831}, "sites": [["Y", "4c", 0, 0.0889, 0.25], ["Mg", "4c", 0, 0.2978, 0.25], ["Co", "4c", 0, 0.4642, 0.25]]}}, "notes_on_the_results": {"notes": ["The formation energy is relative to hcp Y (ferromagnetic in r²SCAN, unlike the real metal; the moments lower it by about 40 meV per atom), hcp Mg and ferromagnetic fcc Co (lower in r²SCAN than its usual form).", "The relaxed crystal is itself among the listed phases, one from Alexandria."]}, "run_times": {"relaxation_and_ground_state": ["The learned potential PET-OMat, first guess at the structure, which DFT may not use (6 atoms): 10 s on 4 vCPUs (AMD EPYC).", "r²SCAN single point, 5 runs (6 atoms): from 9 s (360 k-points, light settings) to 38 s (360 k-points, spin-polarised, light settings) on 4 vCPUs (AMD EPYC), summing to 92 s.", "r²SCAN single point, 7 runs (spin-polarised): from 10 s (12 atoms, 180 k-points, light settings) to 21 s (12 atoms, 360 k-points) on 16 vCPUs (AMD EPYC), summing to 1.7 min.", "r²SCAN relaxation, 4 runs (spin-polarised): from 15 s (6 atoms, 320 k-points, 7 steps) to 37 s (12 atoms, 360 k-points, 5 steps) on 16 vCPUs (AMD EPYC), summing to 88 s.", "r²SCAN single point, 2 runs (12 atoms, 192 k-points, spin-polarised, light settings): 19 to 30 s each on 16 vCPUs (AMD EPYC).", "r²SCAN single point with band energies (12 atoms, 360 k-points, bands at 255 k-points, spin-polarised): 43 s on 16 vCPUs (AMD EPYC).", "Together these used 81 vCPU-minutes."]}}